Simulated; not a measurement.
{"formula": "Y3Ir2Pd", "space_group": "P4/mmm", "property": "relaxed structure and formation energy", "method": {"name": "r²SCAN", "program": "our DFT code", "known_error": "On alloys and other crystals with few anions or none in our tests, it missed measured formation enthalpies by 0.05 eV per atom and volumes by 1.5% on average. Its competing phases and elements may have used any of our builds. Put on one zero, their energies agreed within 0.13 meV per atom in nine of ten, but about one magnetic run in fifty ended in another state."}, "notes": ["A learned potential took the relaxation's first steps, and DFT finished it. No distortion of lower symmetry was looked for, except any that an order of spins or orbitals brings, so the crystal may be unstable against one.", "The values with spin–orbit coupling rest on a further run, with no atom moved and the spins started along c. All the others leave it out. In our tests on six compounds, our DFT code and VASP differed by 0.01 eV per atom on average in the coupling's effect on the formation energy.", "The hull is built from a list of measured and predicted phases of these elements, in the same method. Most of those were relaxed by a learned potential and then loosely by DFT, which in a few left the potential's cell as it was.", "In our tests the cohesive energies of 22 transition metals missed by 0.4 eV per atom on average, and a compound carries its elements' errors in proportion.", "The states at the Fermi level are averaged over about 0.1 eV.", "A label such as Y1 counts that element's sites, in the structure's order.", "The formation energy is relative to hcp Y (ferromagnetic in r²SCAN, unlike the real metal; the moments lower that metal by about 40 meV per Y atom), fcc Ir and fcc Pd (ferromagnetic in r²SCAN, unlike the real metal; the moments lower that metal by about 10 meV per Pd atom)."], "caution": "Some of these results are doubtful; see the notes after them.", "values": {"formation_energy_eV_per_atom": -0.891, "energy_above_hull_meV_per_atom": 13, "cohesive_energy_eV_per_atom": 6.01, "band_gap_eV": 0.0, "states_at_fermi_level_per_eV_per_atom": 0.38, "unenhanced_sommerfeld_coefficient_mJ_per_K2_per_mol_of_atoms": 0.89, "density_g_per_cm3": 10.25, "volume_Å3_per_atom": 20.45, "magnetic_order": "antiferromagnetic", "kind_of_order_is_decided_in_this_method": false, "net_moment_μB_per_formula_unit": 0.0, "formation_energy_with_spin_orbit_eV_per_atom": -0.871, "band_gap_with_spin_orbit_eV": 0.0, "states_at_fermi_level_with_spin_orbit_per_eV_per_atom": 0.42, "dimensions_of_bonding": 3, "is_polar": false, "nearest_neighbours_Å": {"Y–Ir": 2.94, "Y–Pd": 3.03}, "neighbours": {"Y1": "8 Ir at 2.98 Å and 6 Y (4 at 3.40 and 2 at 3.45 Å)", "Y2": "4 Ir at 2.94 Å, 4 Pd at 3.03 Å and 6 Y (4 at 3.40, 1 at 3.45 and 1 at 3.69 Å)", "Ir": "8 Y (4 at 2.94 and 4 at 2.98 Å) and 4 Ir at 3.40 Å", "Pd": "8 Y at 3.03 Å and 4 Pd at 3.40 Å"}, "shortest_distances_of_other_pairs_Å": {"Ir–Pd": 3.53}, "lowest_mixture_of_other_formulas": [{"formula": "Y6Ir5Pd", "space_group": "Immm", "share_of_atoms": 0.5, "formation_energy_eV_per_atom": -0.882, "structure_is_by_analogy": true}, {"formula": "Y2IrPd", "space_group": "Fm-3m", "share_of_atoms": 0.5, "formation_energy_eV_per_atom": -0.924, "structure_is_from": "the Materials Project"}], "energy_above_that_mixture_meV_per_atom": 13}, "structure": {"cell": {"a": 3.403, "c": 10.59}, "sites": [["Y", "1a", 0, 0, 0], ["Y", "2g", 0, 0, 0.3257], ["Ir", "2h", 0.5, 0.5, 0.1665], ["Pd", "1d", 0.5, 0.5, 0.5]], "relaxed_in": "r²SCAN", "before_relaxation": {"source": "a calculated one from the Alexandria database", "space_group": "P4/mmm", "cell": {"a": 3.458, "c": 10.465}, "sites": [["Y", "1a", 0, 0, 0], ["Y", "2g", 0, 0, 0.3247], ["Ir", "2h", 0.5, 0.5, 0.1667], ["Pd", "1d", 0.5, 0.5, 0.5]]}}, "notes_on_the_results": {"notes": ["Another structure of this formula, one from Alexandria in space group Cmmm, lies 5 meV per atom below the crystal. That structure has a formation energy of −0.896 eV per atom and 20.4 Å³ per atom, and is listed with 6 atoms in its primitive cell. On its own mesh of k-points, that structure's gap is zero in r²SCAN.", "The magnetic order is undecided, since the lowest states are too close to rank with confidence. DFT often gives a metal weak moments that the real one lacks, so this one's may not be real."]}, "run_times": {"relaxation_and_ground_state": ["The learned potential PET-MAD, first guess at the structure, which DFT may not use (6 atoms): 9 s on 4 vCPUs (AMD EPYC).", "Our DFT code, r²SCAN single point, 17 runs: from 9 s (6 atoms, 256 k-points, light settings) to 43 s (12 atoms, 128 k-points, spin-polarised, light settings) on 4 vCPUs (AMD EPYC), summing to 8.0 min.", "Our DFT code, r²SCAN single point (12 atoms, 400 k-points, spin-polarised): 19 s on 16 vCPUs (AMD EPYC).", "Our DFT code, r²SCAN relaxation, 5 runs (spin-polarised): from 11 s (6 atoms, 324 k-points, 5 steps) to 26 s (12 atoms, 400 k-points, 4 steps) on 16 vCPUs (AMD EPYC), summing to 88 s.", "Our DFT code, r²SCAN single point with band energies (12 atoms, 400 k-points, bands at 102 k-points, spin-polarised): 27 s on 16 vCPUs (AMD EPYC).", "Our DFT code, r²SCAN single point with density of states (12 atoms, 98 k-points, 784-point k-mesh for the density of states, spin-polarised): 20 s on 16 vCPUs (AMD EPYC).", "Our DFT code, r²SCAN+SOC single point with density of states (12 atoms, 98 k-points, 784-point k-mesh for the density of states): 52 s on 16 vCPUs (AMD EPYC).", "Together these used 88 vCPU-minutes."]}}